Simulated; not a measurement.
{"formula": "GdP", "space_group": "Fm-3m", "property": "Raman spectrum", "method": {"name": "harmonic modes at Γ, from force constants by displacements in r²SCAN", "program": "The DFT code, with our own scripts for the modes and their symmetries", "known_error": "In our tests on 8 metals, half of 23 measured Raman lines were met within 2.1%, but three were 13 to 15% off."}, "notes": ["The magnetic order has less symmetry than the atoms, and the modes are averaged over its domains, so any splitting that it causes is left out.", "Scattering by magnons is left out.", "The k-points can move a metal's low modes far: in our tests a denser mesh raised one by half in one metal, and made a large imaginary one real in another.", "The remaining notes are on the crystal's structure and ground state.", "r²SCAN can choose the wrong magnetic order in a metal."], "caution": "The crystal's structure or ground state is in some doubt; see the notes after the results.", "values": {"lines_allowed_by_symmetry": 0, "strongest_line_cm-1": null, "strongest_line_percent_of_area": null, "strongest_line_efficiency_1e-9_per_cm_per_sr": 0, "total_efficiency_1e-9_per_cm_per_sr": 0, "lines": [], "optical_modes_by_where_symmetry_allows_them": {"infrared": "T1u"}}, "structure": {"cell": {"a": 5.744}, "sites": [["Gd", "4a", 0, 0, 0], ["P", "4b", 0.5, 0.5, 0.5]], "relaxed_in": "r²SCAN", "starting_structure": "a calculated one from the Materials Project"}, "ground_state": {"method": "r²SCAN", "program": "dft", "energy_above_hull_meV_per_atom": 0, "magnetic_order": "antiferromagnetic", "kind_of_order_is_decided_in_this_method": false}, "notes_on_the_results": {"notes": ["There is no first-order Raman line. Weaker scattering by pairs of phonons isn't calculated.", "A separate calculation of its harmonic spectrum, by frozen waves, found no imaginary mode at its own wavevectors.", "The remaining notes are on the crystal's structure and ground state.", "The magnetic order is undecided, since the lowest states are too close to rank with confidence."]}, "run_times": {"this_property": ["r²SCAN finite-difference Γ-point phonons with their ground state (4 atoms, 2,048 k-points, spin-polarised): 75 s on 16 vCPUs (AMD EPYC)."]}}